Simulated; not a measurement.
{"formula": "Y3Pt4Si6", "space_group": "P2_1/m", "property": "relaxed structure and formation energy", "method": {"name": "r²SCAN", "program": "dft", "known_error": "On alloys and other crystals with few anions or none in our tests, it missed measured formation enthalpies by 0.05 eV per atom and volumes by 1.5% on average. Its competing phases and elements may have used any of our builds. Put on one zero, their energies agreed within 0.13 meV per atom in nine of ten, but about one magnetic run in fifty ended in another state."}, "notes": ["A learned potential took the relaxation's first steps, and DFT finished it. No distortion of lower symmetry was looked for, except any that an order of spins or orbitals brings, so the crystal may be unstable against one.", "The values with spin–orbit coupling rest on a further run, with no atom moved. All the others leave it out.", "The hull is built from a list of measured and predicted phases of these elements, in the same method. Most of those were relaxed by a learned potential and then loosely by DFT, which in a few left the potential's cell as it was.", "In our tests the cohesive energies of 22 transition metals missed by 0.4 eV per atom on average, and a compound carries its elements' errors in proportion.", "The states at the Fermi level are averaged over about 0.1 eV.", "A label such as Y1 counts that element's sites, in the structure's order.", "The formation energy is relative to hcp Y (ferromagnetic in r²SCAN, unlike the real metal; the moments lower that metal by about 40 meV per Y atom), fcc Pt and diamond Si.", "Our list of phases has no other structure of this formula, so none was compared."], "structure": {"cell": {"a": 8.508, "b": 4.235, "c": 12.916, "beta": 99.54}, "sites": [["Y", "2e", 0.0701, 0.25, 0.3139], ["Y", "2e", 0.5864, 0.25, 0.3125], ["Y", "2e", 0.7657, 0.25, 0.0616], ["Pt", "2e", 0.1501, 0.25, 0.5874], ["Pt", "2e", 0.4693, 0.25, 0.876], ["Pt", "2e", 0.6461, 0.25, 0.5981], ["Pt", "2e", 0.9682, 0.25, 0.8757], ["Si", "2e", 0.1235, 0.25, 0.0698], ["Si", "2e", 0.1937, 0.25, 0.7759], ["Si", "2e", 0.3777, 0.25, 0.4979], ["Si", "2e", 0.4118, 0.25, 0.0695], ["Si", "2e", 0.696, 0.25, 0.7845], ["Si", "2e", 0.8727, 0.25, 0.5049]], "relaxed_in": "r²SCAN", "before_relaxation": {"source": "a guess, made by putting other elements into another crystal's structure, and relaxing or resizing it with learned potentials", "space_group": "P2_1/m", "cell": {"a": 8.54, "b": 4.234, "c": 12.857, "beta": 99.59}, "sites": [["Y", "2e", 0.067, 0.25, 0.3148], ["Y", "2e", 0.59, 0.25, 0.3137], ["Y", "2e", 0.7659, 0.25, 0.0628], ["Pt", "2e", 0.1511, 0.25, 0.5867], ["Pt", "2e", 0.4684, 0.25, 0.8775], ["Pt", "2e", 0.6462, 0.25, 0.6017], ["Pt", "2e", 0.9694, 0.25, 0.8768], ["Si", "2e", 0.1271, 0.25, 0.0728], ["Si", "2e", 0.194, 0.25, 0.776], ["Si", "2e", 0.3798, 0.25, 0.4962], ["Si", "2e", 0.4092, 0.25, 0.0729], ["Si", "2e", 0.6963, 0.25, 0.7882], ["Si", "2e", 0.8714, 0.25, 0.5066]]}}, "values": {"formation_energy_eV_per_atom": -1.1, "energy_above_hull_meV_per_atom": 0, "cohesive_energy_eV_per_atom": 5.95, "band_gap_eV": 0.0, "states_at_fermi_level_per_eV_per_atom": 0.33, "unenhanced_sommerfeld_coefficient_mJ_per_K2_per_mol_of_atoms": 0.78, "density_g_per_cm3": 8.8, "volume_Å3_per_atom": 17.65, "magnetic_order": "none", "formation_energy_with_spin_orbit_eV_per_atom": -1.098, "band_gap_with_spin_orbit_eV": 0.0, "states_at_fermi_level_with_spin_orbit_per_eV_per_atom": 0.32, "dimensions_of_bonding": 3, "is_polar": false, "nearest_neighbours_Å": {"Pt–Si": 2.37, "Y–Si": 2.96}, "neighbours": {"Y1 and Y2": "9 Si at 3.13 to 3.30 Å and 6 Pt at 3.20 to 3.27 Å", "Y3": "8 Si (6 at 2.96 and 2 at 3.03 Å) and 6 Pt (4 at 3.11 and 2 at 3.18 Å) [1 more Si at 3.53 Å]", "Pt1 and Pt3": "5 Si at 2.37 to 2.45 Å and 4 Y at 3.20 to 3.27 Å", "Pt2 and Pt4": "5 Si at 2.40 to 2.63 Å and 5 Y at 3.11 to 3.21 Å", "Si1 and Si4": "3 Pt at 2.40 to 2.63 Å, 1 Si at 2.45 Å and 4 Y at 2.96 to 3.26 Å [2 more Si at 3.07 Å]", "Si2": "3 Pt (1 at 2.40 and 2 at 2.48 Å) and 6 Y (2 at 2.96 and 4 at 3.16 Å)", "Si3 and Si6": "4 Pt at 2.41 to 2.45 Å, 4 Si at 2.96 to 3.05 Å and 4 Y at 3.13 to 3.23 Å", "Si5": "3 Pt (1 at 2.37 and 2 at 2.42 Å), 4 Si at 3.07 Å and 4 Y (2 at 3.29 and 2 at 3.30 Å) [1 more Y at 3.53 Å]"}, "shortest_distances_of_other_pairs_Å": {"Pt–Pt": 3.77, "Y–Y": 3.8}, "lowest_mixture_of_other_formulas": [{"formula": "YPt2Si2", "space_group": "P4/nmm", "share_of_atoms": 0.385, "formation_energy_eV_per_atom": -1.167, "structure_is_from": "the Materials Project"}, {"formula": "Y2Pt3Si5", "space_group": "Ibam", "share_of_atoms": 0.385, "formation_energy_eV_per_atom": -1.024, "structure_is_by_analogy": true}, {"formula": "Y2PtSi3", "space_group": "P6/mmm", "share_of_atoms": 0.231, "formation_energy_eV_per_atom": -1.089, "structure_is_by_analogy": true}], "energy_above_that_mixture_meV_per_atom": -6}, "notes_on_the_results": {"notes": ["The relaxed crystal is itself among the listed phases, one built by analogy with a form of Y₃Pt₄Ge₆.", "No lower state came from starting with parallel or opposed spins."]}, "run_times": {"relaxation_and_ground_state": ["The learned potential PET-MAD, first guess at the structure, which DFT may not use (26 atoms): 13 s on 4 vCPUs (Intel Xeon).", "r²SCAN single point, 13 runs: from 11 s (26 atoms, 72 k-points, spin-polarised, light settings) to 49 s (52 atoms, 36 k-points, spin-polarised, light settings) on 16 vCPUs, summing to 4.5 min.", "r²SCAN relaxation, 2 runs (26 atoms): 23 s (96 k-points, 6 steps) and 38 s (192 k-points, 4 steps) on 16 vCPUs (AMD EPYC).", "r²SCAN single point with band energies (26 atoms, 96 k-points, bands at 155 k-points): 32 s on 16 vCPUs (AMD EPYC).", "r²SCAN single point with density of states (26 atoms, 48 k-points, 384-point k-mesh for the density of states): 23 s on 16 vCPUs (AMD EPYC).", "r²SCAN+SOC single point with density of states (26 atoms, 48 k-points, 384-point k-mesh for the density of states): 89 s on 16 vCPUs (AMD EPYC).", "Together these used 2.1 vCPU-hours."]}}